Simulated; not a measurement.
{"series": "Gases in amorphous LaAlO₃", "what_changes": "the gas", "about": "These values are gathered from the members' own records, and the series may have further members that aren't given here. A pair of members is compared in the methods that have both. The methods disagree on it if two put it in opposite orders, each by more than any stated margin, and it's otherwise too close to tell if one is within that margin. Signs are counted likewise. A percentage is null where the mean size is within the margin. Agreement between methods doesn't show that they're right.", "quantities": [{"quantity": "the energy of solution at the lowest site, above the free gas, in eV", "methods_and_checks": ["Plane-wave PAW DFT in VASP 6.6.1, at Γ, as medians over up to five periodic amorphous cells of about 100 to 150 atoms, each with one whole, neutral molecule or atom of the gas. The cells were quenched by a learned potential, or built by bond switching with an assumed chemistry, and then relaxed by DFT. A learned potential proposed the sites and paths, with N₂ standing in for O₂ and NO, and r²SCAN+rVV10 converged those that decide. The other methods are single points at its structures, and r²SCAN alone lacks long-range dispersion. There is no zero-point or thermal term. Only the whole gas is followed. One that reacts with a film may be held more tightly, or pass through in another form, which these values leave out. r²SCAN+rVV10's medians, with zero-point energy, were compared with measurements by marks that were set beforehand. For He, Ne, H₂, O₂, Ar and N₂ in plain, melt-quenched amorphous SiO₂ they're 0.07 eV from silica glass's heats of solution on average, and five bind too strongly. That passes the mark of 0.1 eV, but is 64% of their mean size, so it shows little more than that they're small. SiO₂ of ordinary density that was built by bond switching does the same. No other member was checked."], "members": [{"member": "He", "note": "In 5 of 5 cells, r²SCAN+rVV10 gives 0.16, 0.21, 0.20, 0.12 and 0.17. Doubts: a relaxation failed.", "r²SCAN+rVV10": 0.17, "rev-vdW-DF2": 0.22, "PBE0-D3(BJ)": 0.17, "r²SCAN": 0.23}, {"member": "Ne", "note": "In 5 of 5 cells, r²SCAN+rVV10 gives 0.26, 0.34, 0.28, 0.11 and 0.16. Doubts: a relaxation is unfinished; a relaxation failed.", "r²SCAN+rVV10": 0.26, "rev-vdW-DF2": 0.45, "PBE0-D3(BJ)": 0.44, "r²SCAN": 0.4}, {"member": "Ar", "note": "In 5 of 5 cells, r²SCAN+rVV10 gives 1.11, 0.84, 0.51, 0.80 and 0.52. Doubts: the film settled round the gas; a relaxation is unfinished.", "r²SCAN+rVV10": 0.8, "rev-vdW-DF2": 0.92, "PBE0-D3(BJ)": 0.8, "r²SCAN": 1.09}, {"member": "Kr", "note": "In 5 of 5 cells, r²SCAN+rVV10 gives 1.60, 1.03, 0.85, 1.26 and 0.85. Doubts: a relaxation failed; the film settled round the gas.", "r²SCAN+rVV10": 1.03, "rev-vdW-DF2": 1.18, "PBE0-D3(BJ)": 0.95, "r²SCAN": 1.4}, {"member": "H₂", "note": "In 5 of 5 cells, r²SCAN+rVV10 gives 0.08, 0.06, -0.02, -0.06 and -0.01. Doubts: a relaxation failed; a relaxation is unfinished.", "r²SCAN+rVV10": -0.01, "rev-vdW-DF2": 0.03, "PBE0-D3(BJ)": -0.04, "r²SCAN": 0.11}, {"member": "H₂O", "note": "In 5 of 5 cells, r²SCAN+rVV10 gives -0.69, -0.72, -1.06, -1.14 and -1.20. Doubts: the gas sometimes reacted with the film in DFT, and often in the learned potential; a relaxation failed; a relaxation is unfinished.", "r²SCAN+rVV10": -1.06, "rev-vdW-DF2": -0.88, "PBE0-D3(BJ)": -1.09, "r²SCAN": -0.81}, {"member": "N₂", "note": "In 5 of 5 cells, r²SCAN+rVV10 gives 1.03, 0.60, 0.61, 0.57 and 0.36. Doubts: the film settled round the gas.", "r²SCAN+rVV10": 0.6, "rev-vdW-DF2": 0.69, "PBE0-D3(BJ)": 0.63, "r²SCAN": 0.93}, {"member": "O₂", "note": "In 5 of 5 cells, r²SCAN+rVV10 gives 0.72, 0.54, 0.39, 0.26 and -0.17. Doubts: a relaxation failed; the gas is partly an ion; the film settled round the gas; spin has passed to the film.", "r²SCAN+rVV10": 0.39, "rev-vdW-DF2": 0.4, "PBE0-D3(BJ)": 0.65, "r²SCAN": 0.72}], "agreement": {"margin": 0.05, "all methods but r²SCAN": {"on_each_member's_sign": {"agree": 7, "disagree": 0, "too_close_to_tell": 1}, "on_each_pair's_order": {"agree": 26, "disagree": 0, "too_close_to_tell": 2}}, "all methods": {"on_each_member's_sign": {"agree": 7, "disagree": 0, "too_close_to_tell": 1}, "on_each_pair's_order": {"agree": 26, "disagree": 0, "too_close_to_tell": 2}}, "rev-vdW-DF2 against r²SCAN+rVV10": {"on_each_member's_sign": {"agree": 7, "disagree": 0, "too_close_to_tell": 1}, "on_each_pair's_order": {"agree": 27, "disagree": 0, "too_close_to_tell": 1}, "mean_difference": 0.104, "mean_absolute_difference_as_percent_of_the_mean_size": 19.2, "mean_absolute_difference_in_changes_between_members_as_percent_of_their_mean_size": 11.4}, "PBE0-D3(BJ) against r²SCAN+rVV10": {"on_each_member's_sign": {"agree": 7, "disagree": 0, "too_close_to_tell": 1}, "on_each_pair's_order": {"agree": 27, "disagree": 0, "too_close_to_tell": 1}, "mean_difference": 0.0412, "mean_absolute_difference_as_percent_of_the_mean_size": 14.1, "mean_absolute_difference_in_changes_between_members_as_percent_of_their_mean_size": 18.0}, "r²SCAN against r²SCAN+rVV10": {"on_each_member's_sign": {"agree": 7, "disagree": 0, "too_close_to_tell": 1}, "on_each_pair's_order": {"agree": 28, "disagree": 0}, "mean_difference": 0.236, "mean_absolute_difference_as_percent_of_the_mean_size": 43.8, "mean_absolute_difference_in_changes_between_members_as_percent_of_their_mean_size": 19.1}}}, {"quantity": "the barrier to permeation, which is the highest energy on the lowest endless path minus the free gas's, in eV", "methods_and_checks": ["Plane-wave PAW DFT in VASP 6.6.1, at Γ, as medians over up to five periodic amorphous cells of about 100 to 150 atoms, each with one whole, neutral molecule or atom of the gas. The cells were quenched by a learned potential, or built by bond switching with an assumed chemistry, and then relaxed by DFT. A learned potential proposed the sites and paths, with N₂ standing in for O₂ and NO, and r²SCAN+rVV10 converged those that decide. The other methods are single points at its structures, and r²SCAN alone lacks long-range dispersion. There is no zero-point or thermal term. Only the whole gas is followed. One that reacts with a film may be held more tightly, or pass through in another form, which these values leave out. r²SCAN+rVV10's medians, with zero-point energy, were compared with measurements by marks that were set beforehand. Plain, melt-quenched amorphous SiO₂ passes, against silica glass. For He, Ne, H₂, O₂, Ar and N₂ the barriers to diffusion are off by 0.11 eV (14%) on average, and the permeabilities, at 200 to 1,000 °C, by a factor of 5. With Kr too, the permeabilities' activation energies are off by 0.16 eV (19%). Ar's barriers are too high, and O₂'s and N₂'s too low. SiO₂ of ordinary density that was built by bond switching is too open: its permeabilities are about 30 times too high, and their activation energies just miss their mark of 25%. A looser set of four barriers to diffusion, whose real films may differ from these cells, is off by 44%, and misses its mark of 35%. He's in amorphous ZrSiO₄ is within 1%, and water's is too low by under 10% in SiO₂ and by about a quarter in porous SiCOH, but H₂'s in hydrogenated carbon is six times too high. Against membranes that probably have pores or defects, with no mark, the activation energies of He and H₂ in SiC:H are six to eight times too high, and in the most methylated SiCOH, He's is about 20% too high and CO₂'s a third of the measured one. So a deposited film may pass a gas far more easily than these cells do. No other member was checked."], "members": [{"member": "He", "note": "In 5 of 5 cells, r²SCAN+rVV10 gives 1.25, 1.20, 1.08, 1.00 and 1.41. Doubts: a relaxation failed.", "r²SCAN+rVV10": 1.2, "rev-vdW-DF2": 1.21, "PBE0-D3(BJ)": 1.18, "r²SCAN": 1.26}, {"member": "Ne", "note": "In 5 of 5 cells, r²SCAN+rVV10 gives 1.96, 1.80, 1.55, 1.64 and 2.11. Doubts: a relaxation is unfinished; a relaxation failed.", "r²SCAN+rVV10": 1.8, "rev-vdW-DF2": 1.94, "PBE0-D3(BJ)": 2.0, "r²SCAN": 1.95}, {"member": "Ar", "note": "In 5 of 5 cells, r²SCAN+rVV10 gives 3.69, 2.92, 3.28, 2.62 and 3.59. Doubts: a cell's value may be too low; the film settled round the gas; a relaxation is unfinished.", "r²SCAN+rVV10": 3.28, "rev-vdW-DF2": 3.21, "PBE0-D3(BJ)": 3.37, "r²SCAN": 3.61}, {"member": "Kr", "note": "In 5 of 5 cells, r²SCAN+rVV10 gives 4.57, 3.30, 4.43, 3.17 and 4.78. Doubts: a lower path may have been missed; a relaxation failed; a cell's highest top wasn't reached; the film settled round the gas.", "r²SCAN+rVV10": 4.43, "rev-vdW-DF2": 4.27, "PBE0-D3(BJ)": 4.39, "r²SCAN": 4.83}, {"member": "H₂", "note": "In 5 of 5 cells, r²SCAN+rVV10 gives 1.32, 1.28, 1.36, 1.18 and 1.45. Doubts: the gas sometimes reacted with the film in DFT; in DFT the gas reacts on its path; a relaxation failed; a lower path may have been missed; a relaxation is unfinished.", "r²SCAN+rVV10": 1.32, "rev-vdW-DF2": 1.39, "PBE0-D3(BJ)": 1.22, "r²SCAN": 1.43}, {"member": "H₂O", "note": "In 1 of 5 cells, r²SCAN+rVV10 gives 1.53. Doubts: the gas often reacted with the film in DFT; the cells with no path may be the higher ones; in DFT the gas reacts on its path; a cell's value may be too low; a lower path may have been missed.", "r²SCAN+rVV10": 1.53, "rev-vdW-DF2": 1.64, "PBE0-D3(BJ)": 1.56, "r²SCAN": 1.78}, {"member": "N₂", "note": "In 5 of 5 cells, r²SCAN+rVV10 gives 3.27, 3.11, 2.57, 2.87 and 2.78. Doubts: a lower path may have been missed; a cell's value may be too low; a relaxation failed; a cell's value is only a lower bound; the film settled round the gas.", "r²SCAN+rVV10": 2.87, "rev-vdW-DF2": 2.81, "PBE0-D3(BJ)": 3.17, "r²SCAN": 3.23}, {"member": "O₂", "note": "In 5 of 5 cells, r²SCAN+rVV10 gives 2.20, 2.42, 1.89, 2.30 and 2.58. Doubts: the gas sometimes reacted with the film in DFT; the gas is partly an ion; spin has passed to the film; a cell's value may be too low; a lower path may have been missed; a relaxation failed; the film settled round the gas.", "r²SCAN+rVV10": 2.3, "rev-vdW-DF2": 2.3, "PBE0-D3(BJ)": 2.79, "r²SCAN": 2.62}], "agreement": {"margin": 0.05, "all methods but r²SCAN": {"on_each_member's_sign": {"agree": 8, "disagree": 0}, "on_each_pair's_order": {"agree": 27, "disagree": 0, "too_close_to_tell": 1}}, "all methods": {"on_each_member's_sign": {"agree": 8, "disagree": 0}, "on_each_pair's_order": {"agree": 27, "disagree": 0, "too_close_to_tell": 1}}, "rev-vdW-DF2 against r²SCAN+rVV10": {"on_each_member's_sign": {"agree": 8, "disagree": 0}, "on_each_pair's_order": {"agree": 28, "disagree": 0}, "mean_difference": 0.005, "mean_absolute_difference_as_percent_of_the_mean_size": 3.3, "mean_absolute_difference_in_changes_between_members_as_percent_of_their_mean_size": 9.2}, "PBE0-D3(BJ) against r²SCAN+rVV10": {"on_each_member's_sign": {"agree": 8, "disagree": 0}, "on_each_pair's_order": {"agree": 27, "disagree": 0, "too_close_to_tell": 1}, "mean_difference": 0.119, "mean_absolute_difference_as_percent_of_the_mean_size": 6.8, "mean_absolute_difference_in_changes_between_members_as_percent_of_their_mean_size": 17.7}, "r²SCAN against r²SCAN+rVV10": {"on_each_member's_sign": {"agree": 8, "disagree": 0}, "on_each_pair's_order": {"agree": 28, "disagree": 0}, "mean_difference": 0.248, "mean_absolute_difference_as_percent_of_the_mean_size": 10.6, "mean_absolute_difference_in_changes_between_members_as_percent_of_their_mean_size": 11.5}}}, {"quantity": "the barrier to diffusion, which is the highest energy on the lowest endless path minus the lowest site's, in eV", "methods_and_checks": ["Plane-wave PAW DFT in VASP 6.6.1, at Γ, as medians over up to five periodic amorphous cells of about 100 to 150 atoms, each with one whole, neutral molecule or atom of the gas. The cells were quenched by a learned potential, or built by bond switching with an assumed chemistry, and then relaxed by DFT. A learned potential proposed the sites and paths, with N₂ standing in for O₂ and NO, and r²SCAN+rVV10 converged those that decide. The other methods are single points at its structures, and r²SCAN alone lacks long-range dispersion. There is no zero-point or thermal term. Only the whole gas is followed. One that reacts with a film may be held more tightly, or pass through in another form, which these values leave out. r²SCAN+rVV10's medians, with zero-point energy, were compared with measurements by marks that were set beforehand. Plain, melt-quenched amorphous SiO₂ passes, against silica glass. For He, Ne, H₂, O₂, Ar and N₂ the barriers to diffusion are off by 0.11 eV (14%) on average, and the permeabilities, at 200 to 1,000 °C, by a factor of 5. With Kr too, the permeabilities' activation energies are off by 0.16 eV (19%). Ar's barriers are too high, and O₂'s and N₂'s too low. SiO₂ of ordinary density that was built by bond switching is too open: its permeabilities are about 30 times too high, and their activation energies just miss their mark of 25%. A looser set of four barriers to diffusion, whose real films may differ from these cells, is off by 44%, and misses its mark of 35%. He's in amorphous ZrSiO₄ is within 1%, and water's is too low by under 10% in SiO₂ and by about a quarter in porous SiCOH, but H₂'s in hydrogenated carbon is six times too high. Against membranes that probably have pores or defects, with no mark, the activation energies of He and H₂ in SiC:H are six to eight times too high, and in the most methylated SiCOH, He's is about 20% too high and CO₂'s a third of the measured one. So a deposited film may pass a gas far more easily than these cells do. No other member was checked."], "members": [{"member": "He", "note": "In 5 of 5 cells, r²SCAN+rVV10 gives 1.09, 0.99, 0.88, 0.89 and 1.24. Doubts: a relaxation failed.", "r²SCAN+rVV10": 0.99, "rev-vdW-DF2": 0.95, "PBE0-D3(BJ)": 0.98, "r²SCAN": 0.99}, {"member": "Ne", "note": "In 5 of 5 cells, r²SCAN+rVV10 gives 1.70, 1.46, 1.27, 1.52 and 1.95. Doubts: a relaxation is unfinished; a relaxation failed.", "r²SCAN+rVV10": 1.52, "rev-vdW-DF2": 1.57, "PBE0-D3(BJ)": 1.57, "r²SCAN": 1.53}, {"member": "Ar", "note": "In 5 of 5 cells, r²SCAN+rVV10 gives 2.58, 2.08, 2.77, 1.82 and 3.07. Doubts: a cell's value may be too low; the film settled round the gas; a relaxation is unfinished.", "r²SCAN+rVV10": 2.58, "rev-vdW-DF2": 2.54, "PBE0-D3(BJ)": 2.44, "r²SCAN": 2.55}, {"member": "Kr", "note": "In 5 of 5 cells, r²SCAN+rVV10 gives 2.97, 2.27, 3.58, 1.92 and 3.93. Doubts: a lower path may have been missed; a relaxation failed; a cell's highest top wasn't reached; the film settled round the gas.", "r²SCAN+rVV10": 2.97, "rev-vdW-DF2": 2.82, "PBE0-D3(BJ)": 2.96, "r²SCAN": 2.97}, {"member": "H₂", "note": "In 5 of 5 cells, r²SCAN+rVV10 gives 1.24, 1.22, 1.38, 1.24 and 1.46. Doubts: the gas sometimes reacted with the film in DFT; in DFT the gas reacts on its path; a relaxation failed; a lower path may have been missed; a relaxation is unfinished.", "r²SCAN+rVV10": 1.24, "rev-vdW-DF2": 1.26, "PBE0-D3(BJ)": 1.23, "r²SCAN": 1.24}, {"member": "H₂O", "note": "In 1 of 5 cells, r²SCAN+rVV10 gives 2.66. Doubts: the gas often reacted with the film in DFT; the cells with no path may be the higher ones; in DFT the gas reacts on its path; a cell's value may be too low; a lower path may have been missed.", "r²SCAN+rVV10": 2.66, "rev-vdW-DF2": 2.6, "PBE0-D3(BJ)": 2.68, "r²SCAN": 2.67}, {"member": "N₂", "note": "In 5 of 5 cells, r²SCAN+rVV10 gives 2.24, 2.50, 1.97, 2.29 and 2.41. Doubts: a lower path may have been missed; a cell's value may be too low; a relaxation failed; a cell's value is only a lower bound; the film settled round the gas.", "r²SCAN+rVV10": 2.29, "rev-vdW-DF2": 2.12, "PBE0-D3(BJ)": 2.42, "r²SCAN": 2.33}, {"member": "O₂", "note": "In 5 of 5 cells, r²SCAN+rVV10 gives 1.48, 1.87, 1.50, 2.04 and 2.75. Doubts: the gas sometimes reacted with the film in DFT; the gas is partly an ion; spin has passed to the film; a cell's value may be too low; a lower path may have been missed; a relaxation failed; the film settled round the gas.", "r²SCAN+rVV10": 1.87, "rev-vdW-DF2": 1.74, "PBE0-D3(BJ)": 1.84, "r²SCAN": 1.84}], "agreement": {"margin": 0.05, "all methods but r²SCAN": {"on_each_member's_sign": {"agree": 8, "disagree": 0}, "on_each_pair's_order": {"agree": 27, "disagree": 0, "too_close_to_tell": 1}}, "all methods": {"on_each_member's_sign": {"agree": 8, "disagree": 0}, "on_each_pair's_order": {"agree": 27, "disagree": 0, "too_close_to_tell": 1}}, "rev-vdW-DF2 against r²SCAN+rVV10": {"on_each_member's_sign": {"agree": 8, "disagree": 0}, "on_each_pair's_order": {"agree": 28, "disagree": 0}, "mean_difference": -0.065, "mean_absolute_difference_as_percent_of_the_mean_size": 4.1, "mean_absolute_difference_in_changes_between_members_as_percent_of_their_mean_size": 10.9}, "PBE0-D3(BJ) against r²SCAN+rVV10": {"on_each_member's_sign": {"agree": 8, "disagree": 0}, "on_each_pair's_order": {"agree": 27, "disagree": 0, "too_close_to_tell": 1}, "mean_difference": 0.0, "mean_absolute_difference_as_percent_of_the_mean_size": 2.5, "mean_absolute_difference_in_changes_between_members_as_percent_of_their_mean_size": 9.7}, "r²SCAN against r²SCAN+rVV10": {"on_each_member's_sign": {"agree": 8, "disagree": 0}, "on_each_pair's_order": {"agree": 28, "disagree": 0}, "mean_difference": 0.0, "mean_absolute_difference_as_percent_of_the_mean_size": 0.7, "mean_absolute_difference_in_changes_between_members_as_percent_of_their_mean_size": 2.9}}}]}